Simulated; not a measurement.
{"formula": "La2IrPd3Ga4", "space_group": "P-4m2", "property": "surface energy and work function", "of": {"face": "(1 0 0)", "terminations": ["LaIrPdGa2, with LaPd2Ga2 at 2.17 Å beneath it as cut", "LaPd2Ga2, with LaIrPdGa2 at 2.17 Å beneath it as cut"]}, "method": {"name": "r²SCAN on a slab", "program": "dft", "known_error": "In our r²SCAN tests, work functions were 0.2 eV too low on average and up to 0.7 (37 faces of 16 crystals), and five elements' mean surface energies within 21% of measurement; compounds' are untested."}, "notes": ["The surface stress is rough: in our test on one face of a metal, it went from 0.8 to 1.9 N/m with the mesh and the thickness.", "The cut breaks 13.5 La–Ga (3.32 to 3.38 Å), 11.2 La–Pd (3.32 to 3.34 Å), 6.7 Pd–Ga (2.52 to 2.55 Å), 4.5 Ga–Ga (3.07 Å), 4.5 Ir–Pd (3.07 Å), 2.2 Ir–Ga (2.52 Å) and 2.2 La–Ir (3.34 Å) bonds per nm², for the two new faces together.", "The slab's two sides differ, so its energy and stress are their means, and any pair of numbers is in the order of the terminations.", "The slab is bare and stoichiometric. A learned potential (PET-OMat) chose its cut and starting positions, from which r²SCAN relaxed it, with its middle held. A reconstruction may have been missed, and no other thickness was tried.", "The values leave out spin–orbit coupling."], "values": {"mean_surface_energy_J_per_m2": 1.22, "work_function_eV": [3.8, 3.88], "mean_tensile_surface_stress_averaged_over_directions_N_per_m": 1.1, "outer_atoms_move_out_from_slab_middle_A": [{"La": 0.05, "Ir": -0.25, "Pd": 0.0, "Ga": {"least": 0.03, "greatest": 0.31}}, {"La": -0.22, "Pd": {"least": -0.24, "greatest": 0.0}, "Ga": 0.04}]}, "structure": {"cell": {"a": 4.344, "c": 10.249}, "sites": [["La", "2g", 0, 0.5, 0.2472], ["Ir", "1a", 0, 0, 0], ["Pd", "1b", 0.5, 0.5, 0], ["Pd", "2g", 0, 0.5, 0.63], ["Ga", "1c", 0.5, 0.5, 0.5], ["Ga", "1d", 0, 0, 0.5], ["Ga", "2g", 0, 0.5, 0.8758]], "relaxed_in": "r²SCAN", "starting_structure": "a calculated one from the Alexandria database", "slab": {"atoms": 30, "thickness_A": 13.0, "surface_cell": {"a": 4.34, "b": 10.25, "gamma": 90.0}}}, "ground_state": {"method": "r²SCAN", "program": "dft", "energy_above_hull_meV_per_atom": 3, "magnetic_order": "none"}, "run_times": {"this_property": ["The learned potential PET-OMat, first guess at the structure, which DFT may not use (10 atoms): 11 s on 4 vCPUs (Intel Xeon).", "The learned potential PET-OMat, screening and relaxations of candidate slabs, 3 runs (at most 112 atoms): from 26 s (1 face) to 4.9 min (13 faces) on 16 vCPUs, summing to 6.1 min.", "r²SCAN relaxation in a fixed cell, 4 runs (cell with vacuum): from 43 s (20 atoms, 81 k-points, 6 steps) to 4.4 min (40 atoms, 24 k-points, 6 steps) on 16 vCPUs (Intel Xeon), summing to 8.2 min.", "r²SCAN single point, 7 runs: from 22 s (10 atoms, 1,183 k-points) to 2.2 min (10 atoms, 1,125 k-points) on 16 vCPUs (Intel Xeon), summing to 7.8 min.", "Together these used 5.9 vCPU-hours.", "These runs were for 4 cuts of its faces together."]}}